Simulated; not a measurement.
{"formula": "Y2MnInC", "space_group": "P4/mmm", "property": "magnetic ground state among collinear orders", "method": {"name": "r²SCAN", "program": "dft", "known_error": "On metals of V to Ni other than oxides and halides in our tests, it told rightly whether a magnet has a net moment or is an antiferromagnet in 82 of 96, made strong magnets' net moments 14% too large on average, and gave moments to 13 of 22 that have no magnetic order. Its competing phases and elements may have used any of our builds. Put on one zero, their energies agreed within 0.13 meV per atom in nine of ten, but about one magnetic run in fifty ended in another state."}, "notes": ["The moments are spins alone, and a site's is that within a sphere whose radius is about 0.4 of its atom's shortest bond.", "Plain r²SCAN's moments in the antiferromagnetic metals that we tested were about right where the measured ones are large, but 1 to 2 μB too high where those are about 2 μB or less. Plain r²SCAN also gives moments, small or large, to many metals that have no magnetic order."], "caution": "Some of these results are doubtful; see the notes after them.", "values": {"magnetic_order": "antiferromagnetic", "kind_of_order_is_decided_in_this_method": true, "net_moment_μB_per_formula_unit": 0.0, "site_moments_μB": {"Mn": [3.21, -3.21], "In": [0.04, -0.04]}, "list_of_orders": [{"order": "the ground state's order (spins opposed in all of the Mn–Mn pairs at 4.16 Å and none at 4.97 Å)", "energy_meV_per_magnetic_atom": -242}, {"order": "spins opposed in all of the Mn–Mn pairs at 4.16 Å and 1/4 at 4.97 Å", "energy_meV_per_magnetic_atom": -201}, {"order": "spins opposed in all of the Mn–Mn pairs at 4.16 Å and half at 4.97 Å", "energy_meV_per_magnetic_atom": -181}, {"order": "spins opposed in all of the Mn–Mn pairs at 4.16 Å and all at 4.97 Å", "energy_meV_per_magnetic_atom": -132}, {"order": "parallel spins", "energy_meV_per_magnetic_atom": 0}]}, "structure": {"cell": {"a": 5, "c": 4.038}, "sites": [["Y", "2e", 0, 0.5, 0.5], ["Mn", "1a", 0, 0, 0], ["In", "1c", 0.5, 0.5, 0], ["C", "1b", 0, 0, 0.5]], "relaxed_in": "r²SCAN", "starting_structure": "a calculated one from the Alexandria database"}, "ground_state": {"method": "r²SCAN", "program": "dft", "energy_above_hull_meV_per_atom": 0}, "notes_on_the_results": {"notes": ["By their coarse meshes of k-points, the list's energies can be several meV off.", "Spins are opposed in all of the Mn–Mn pairs at 4.04 Å and in none at 5.00 Å. The spins form alternating (001) layers, 4.0 Å apart.", "This is the lowest state found from seven collinear starts. The list's distances and energies, per Mn, are from rougher runs with fewer k-points, on the structure relaxed from parallel spins. With the two compared states relaxed and with the full k-points, this state lies 267 meV per Mn below parallel spins. The list leaves out further states, from −16.7 up."]}}